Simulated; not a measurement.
{"formula": "K2Hg3Sn2S8", "space_group": "Aea2", "property": "the gap and the moments in a hybrid functional", "method": {"name": "a hybrid functional, starting from the crystal as relaxed in r²SCAN+rVV10", "program": "dft", "settings": {"hybrid": "PBE0"}, "run_in": "PBE0", "as_run": ["The DFT code calculated the crystal as relaxed in r²SCAN+rVV10, with no atom moved, in PBE0, which has 25% exact exchange at every range, with the rest of exchange and correlation from PBE."], "in_general": "Bands and any moments are made self-consistent in the hybrid from the ground state's magnetic order, with atoms held and without spin–orbit coupling. The less a crystal screens, the more exact exchange it needs. In our tests against 125 nonmagnetic solids' measured gaps, HSE06 was mostly nearer where PBE0 gave under 5 eV, which averaged 0.5 too wide. PBE0 was nearer above. Beyond 6.5 eV both fell short. The DFT code gives the levels and the moments, and our own scripts find the band edges among them."}, "notes": ["The DFT code calculated the crystal as relaxed in r²SCAN+rVV10, with no atom moved, in PBE0, which has 25% exact exchange at every range, with the rest of exchange and correlation from PBE."], "structure": {"cell": {"a": 19.596, "b": 9.959, "c": 8.32}, "sites": [["K", "8b", 0.1203, 0.213, 0], ["Hg", "4a", 0, 0, 0.3497], ["Hg", "8b", 0.2448, 0.4648, 0.1837], ["Sn", "8b", 0.1315, 0.2188, 0.5017], ["S", "8b", 0.0275, 0.2308, 0.3432], ["S", "8b", 0.124, 0.0163, 0.6608], ["S", "8b", 0.1331, 0.4212, 0.6614], ["S", "8b", 0.2308, 0.2158, 0.343]], "relaxed_in": "r²SCAN+rVV10", "starting_structure": "a measured one from the Crystallography Open Database"}, "values": {"band_gap_by_PBE0_in_eV": 2.82}, "notes_on_the_results": {"notes": ["Band gap (PBE0): 2.82 eV, indirect, from the zone-boundary point k = (0, 1, 0) to Γ. The least direct gap is 3.58 eV, at Γ. r²SCAN+rVV10's own gap is 1.55 eV, and its least direct gap is 2.23 eV. Here k is in the reciprocal axes of the conventional cell."]}, "run_times": {"this_calculation": ["PBE0 single point with band energies (30 atoms, 16 k-points, bands at 4 k-points): 3.1 min on 32 vCPUs (AMD EPYC)."]}}